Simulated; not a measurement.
{"formula": "K2GeSe3", "space_group": "P-1", "property": "Seebeck coefficient against doping and temperature", "of": {"carriers": "electrons"}, "method": {"name": "Boltzmann equation at a constant relaxation time, on HSE06's bands with spin–orbit coupling, as our own script fitted them to its levels and r²SCAN's", "program": "The DFT code and BoltzTraP2 26.3.1", "known_error": "In our only tests with gaps over 1 eV in r²SCAN, on three oxides and TiCoSb, whose gaps reach 2.2 eV, it fell short of all 14 measured coefficients, typically by a third."}, "notes": ["BoltzTraP2 interpolated the bands from 382 k-points that symmetry leaves distinct, and misses further points near the edges by about 1 meV.", "Each mass is that of one parabolic band with as many electrons and the same conductivity or Seebeck coefficient.", "The values without an axis are for grains of all orientations side by side. In so low a symmetry the axes are the conductivity's principal ones, which are found anew at each doping and temperature.", "While one sign of carrier conducts, the coefficient depends on how the relaxation time changes with energy, and not on its length. The second set of values has scattering in proportion to the density of states, which in doped crystals missed measurements by more, nearly always falling short, and sometimes had the wrong sign.", "The highest power factor is sought among the dopings of 10¹⁷ to 10²¹ per cm³ that give the coefficient the carriers' own sign, and leave the Fermi level within 0.5 eV of the gap.", "Doping only moves the Fermi level in the static crystal's bands, which is crude at 10²¹ per cm³. Phonon drag and polarons are left out, and whether the crystal can be so doped or so heated isn't calculated.", "The remaining notes are on the crystal's structure and ground state.", "The gap in r²SCAN+rVV10 is typically 20 to 30% too narrow, by our tests."], "structure": {"cell": {"a": 6.811, "b": 7.371, "c": 8.497, "alpha": 74.47, "beta": 72.64, "gamma": 66.77}, "sites": [["K", "2i", 0.1004, 0.2023, 0.1176], ["K", "2i", 0.3563, 0.5368, 0.3146], ["Ge", "2i", 0.3594, 0.0596, 0.6872], ["Se", "2i", 0.1564, 0.3874, 0.716], ["Se", "2i", 0.2761, 0.9552, 0.4705], ["Se", "2i", 0.3708, 0.8132, 0.921]], "relaxed_in": "r²SCAN+rVV10", "starting_structure": "a calculated one from the Materials Project"}, "values": {"net_doping_per_cm3": [1e+18, 1e+19, 1e+20, 1e+21], "seebeck_coefficient_microvolt_per_K": {"300 K": [-567, -369, -179, -49], "600 K": [-649, -451, -256, -82], "900 K": [-689, -491, -294, -102]}, "seebeck_coefficient_with_scattering_by_density_of_states_microvolt_per_K": {"300 K": [-524, -327, -140, -6], "600 K": [-599, -401, -205, -39], "900 K": [-646, -447, -251, -74]}, "seebeck_coefficient_by_axis_microvolt_per_K": {"best conducting": {"300 K": [-568, -370, -180, -52], "600 K": [-651, -453, -258, -84], "900 K": [-691, -492, -295, -102]}, "second": {"300 K": [-562, -365, -175, -49], "600 K": [-644, -446, -252, -85], "900 K": [-690, -492, -295, -109]}, "third": {"300 K": [-571, -373, -183, -26], "600 K": [-645, -447, -249, -63], "900 K": [-680, -482, -283, -90]}}, "conductivity_over_relaxation_time_1e18_per_ohm_m_s": {"300 K": [0.023, 0.23, 2.2, 16], "600 K": [0.019, 0.19, 1.9, 14], "900 K": [0.016, 0.16, 1.5, 12]}, "conductivity_over_relaxation_time_by_axis_1e18_per_ohm_m_s": {"best conducting": {"300 K": [0.043, 0.43, 4.2, 32], "600 K": [0.037, 0.37, 3.6, 28], "900 K": [0.03, 0.3, 2.9, 23]}, "second": {"300 K": [0.017, 0.17, 1.7, 12], "600 K": [0.014, 0.14, 1.3, 10], "900 K": [0.011, 0.11, 1.1, 8.6]}, "third": {"300 K": [0.0086, 0.086, 0.84, 5.2], "600 K": [0.0073, 0.073, 0.7, 4.5], "900 K": [0.0057, 0.057, 0.55, 3.8]}}, "fermi_level_above_the_conduction_band_bottom_eV": {"300 K": [-0.11, -0.05, 0.02, 0.17], "600 K": [-0.27, -0.16, -0.03, 0.15], "900 K": [-0.46, -0.29, -0.1, 0.13]}, "conductivity_mass_in_electron_masses": {"300 K": [1.2, 1.2, 1.3, 1.7], "600 K": [1.5, 1.5, 1.5, 2.0], "900 K": [1.8, 1.8, 1.8, 2.4]}, "seebeck_mass_in_electron_masses": {"300 K": [1.8, 1.8, 1.7, 1.6], "600 K": [1.7, 1.7, 1.7, 1.4], "900 K": [1.5, 1.5, 1.5, 1.2]}, "highest_power_factor_over_relaxation_time_1e10_W_per_m_K2_s": {"300 K": 7.3, "600 K": 15, "900 K": 18}, "doping_at_that_power_factor_per_cm3": {"300 K": 1e+20, "600 K": 3e+20, "900 K": 4e+20}, "seebeck_coefficient_at_that_power_factor_microvolt_per_K": {"300 K": -153, "600 K": -170, "900 K": -184}, "gap_of_these_bands_eV": 2.61}, "ground_state": {"method": "r²SCAN+rVV10", "program": "dft", "energy_above_hull_meV_per_atom": 0, "magnetic_order": "none"}, "notes_on_the_results": {"notes": ["The bands are r²SCAN's, corrected by a fit to HSE06's own levels at 37 k-points. Near the edges the fit misses a point that is left out of it by about 7 meV, on average.", "The bands have a gap of 2.61 eV, against a gap of 2.05 eV in r²SCAN with spin–orbit coupling.", "Within 0.3 eV of their bottom, the conduction bands have minima at the zone-boundary point k = (0, 0.5, 0) (one valley). Here k is in the reciprocal axes of the conventional cell. Valleys with a barrier of under 15 meV between them count as one."]}, "run_times": {"this_property": ["r²SCAN single point, 2 runs (12 atoms): 11 s (36 k-points) and 33 s (120 k-points) on 4 vCPUs (Intel Xeon 6975P-C).", "r²SCAN single point with band energies (12 atoms, 36 k-points, bands at 106 k-points): 25 s on 4 vCPUs (Intel Xeon 6975P-C).", "r²SCAN single point with band energies, 2 runs (12 atoms, 36 k-points): 9 s (bands at 45 k-points) and 24 s (bands at 53 k-points) on 16 vCPUs (AMD EPYC).", "r²SCAN+SOC single point with band energies, 8 runs (12 atoms, 36 k-points): from 32 s (bands at 7 k-points) to 71 s (bands at 95 k-points) on 16 vCPUs (Intel Xeon), summing to 6.5 min.", "Gaussian-process model of a hybrid's correction to the bands, 3 runs: 2 to 3 s each on 4 vCPUs (AMD EPYC), summing to 8 s.", "HSE06+SOC single point with band energies, 3 runs (12 atoms, 12 k-points, light settings): from 86 s (bands at 9 k-points) to 1.8 min (bands at 12 k-points) on 32 vCPUs (Intel Xeon), summing to 4.7 min.", "BoltzTraP2, band interpolation and Boltzmann transport (12 atoms, 11 bands, 382 irreducible k-points): 6 s on 4 vCPUs (AMD EPYC).", "BoltzTraP2, band interpolation and search for valleys (12 atoms, 11 bands, 382 irreducible k-points): 3 s on 4 vCPUs (AMD EPYC).", "Together these used 4.5 vCPU-hours."]}}